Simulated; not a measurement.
{"formula": "La3GaO6", "space_group": "Cmc2_1", "property": "point defect", "of": {"defect": "Zr on La's site", "site": ["La", "4a", 0, 0.1053, 0]}, "method": {"name": "HSE06 supercell at one k-point, with the atoms held where r²SCAN left them after a search in PBEsol, and corrected for its size", "program": "VASP 6.6.1, with our DFT code for the band gap and the permittivities, and pydefect 0.10.1 for the correction", "known_error": "Twenty donors' levels were 0.13 eV from measured ones on average, but the eight deeper than 0.1 eV were 0.3 off and the worst 1.2."}, "notes": ["VASP then ran HSE06 on four of the defect's structures and on the perfect cell, with the atoms held. Those are the states that were stable in r²SCAN or might become so, with any other spin that lay lowest in PBEsol but that neither of the two could hold, and the hybrid hasn't tested any other charge. The valence-band top is the perfect cell's highest level, moved by r²SCAN's step from its k-point to the true top, and the gap of 5.5 eV is HSE06's by our DFT code.", "Where Zr has a partly filled d or f shell, its levels are less sure, since its structures and spins come from semilocal functionals, and a hybrid too can misplace such a shell. Much of the conduction-band bottom lies on La, whose 4f levels r²SCAN misplaces, so the defect's levels are less sure than usual.", "Only the nearest neighbours are listed, so longer bonds may be left out.", "The remaining notes are on the crystal's structure and ground state.", "The gap in r²SCAN is typically 20 to 30% too narrow, by our tests."], "caution": "Some of these results are doubtful; see the notes after them.", "structure": {"cell": {"a": 9.404, "b": 11.829, "c": 5.684}, "sites": [["La", "4a", 0, 0.1053, 0], ["La", "8b", 0.1937, 0.3929, 0.0375], ["Ga", "4a", 0, 0.3085, 0.5752], ["O", "4a", 0, 0.286, 0.2537], ["O", "4a", 0, 0.4547, 0.6992], ["O", "8b", 0.1516, 0.2402, 0.7365], ["O", "8b", 0.159, 0.0114, 0.2719]], "relaxed_in": "r²SCAN", "starting_structure": "a calculated one from the Materials Project"}, "values": {"host_band_gap_eV": 5.48, "stable_charges": [1, -1], "transition_levels": [{"charges": "+1/-1", "above_valence_band_eV": 4.22, "below_conduction_band_eV": 1.26}]}, "ground_state": {"method": "r²SCAN", "program": "our DFT code", "energy_above_hull_meV_per_atom": 0, "magnetic_order": "none"}, "notes_on_the_results": {"notes": ["Charges from +1 to −1 were calculated, in a supercell of 60 atoms whose images lie 9.5 Å apart. There, at one mean-value k-point, away from Γ, VASP relaxed 13 defect structures with PBEsol, and then, with r²SCAN, the best at each charge that the defect held. A relaxation stops, often at its first step in the second functional, once it is predicted to gain under 4 meV more in the first or 8 meV in the second, and that gain is counted. One that runs out of steps may have up to 50 meV left. The size correction (after Kumagai and Oba) uses a static permittivity of 16.4 to 18.5 by axis. Of two sites it is on the one that is lowest at a charge of +1, by 0.03 eV in PBEsol. Its other charges were started only there, and on another site its levels may differ.", "As the Fermi level rises through the gap, the defect's charge goes from +1 to −1. (+1/−1) lies 4.22 eV above the valence-band top and 1.26 eV below the conduction-band bottom. It takes more than one electron at once (negative U), and there the charge 0 lies 0.57 eV higher.", "Counting from the valence-band top, the study from r²SCAN's energies, in the same gap, has (+1/−1) at 4.15 eV.", "At a charge of +1, it has 7 O at 2.10 to 2.63 Å, where La had 7 O at 2.41 to 2.61 Å. At a charge of −1, it has 6 O at 1.95 to 2.52 Å, where La had 7 O at 2.41 to 2.61 Å (of which 1 O is now 3.47 Å away), and lies 0.3 Å off the site, and one O atom has moved 1.1 Å towards the defect's site.", "HSE06 often makes so wide a gap too narrow, by a few tenths of an eV or, in the widest, by over 2 eV, so levels may lie further from one edge or both than is given, and one just inside the true gap may be missed."]}, "run_times": {"this_property": ["Our DFT code, r²SCAN single point (20 atoms, 32 k-points): 17 s on 4 vCPUs (AMD EPYC).", "Our DFT code, HSE06 single point with band energies (20 atoms, 16 k-points, bands at 1 k-point): 1.8 min on 16 vCPUs (AMD EPYC).", "Our DFT code, r²SCAN single point with band energies (20 atoms, 54 k-points, bands at 4 k-points): 24 s on 4 vCPUs (AMD EPYC).", "Our DFT code, r²SCAN DFPT Γ-point phonons, permittivity and Born charges with their ground state (20 atoms, 32 k-points, further k-points of its own for the field's response): 55 s on 16 vCPUs (AMD EPYC).", "pydefect, finite-size charge corrections, 23 runs: 2 to 6 s each on 4 vCPUs, summing to 57 s.", "Its runs, timed or not, include those on the perfect crystal, and the semilocal search for the defect's structures."]}}